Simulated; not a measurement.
{"property": "core-level binding energies and their shifts (XPS)", "surface": "hydroxylated anatase TiO₂(001), with 4.7 terminal OH per nm²", "species": "SiMe3(NC4H8) (trimethyl(pyrrolidino)silane), adsorbed whole. Its N is bonded to 1 Ti of the surface.", "structure_from": "r²SCAN+rVV10 in our DFT code relaxed it, after a search with a learned potential. It's the lowest structure found in which the adsorbate stays whole, but the search also met a lower product of a reaction. In that functional it lies at -0.98 eV from the clean slab and the free adsorbate.", "series": ["Core levels after adsorption of trimethylsilyl compounds, Me3SiX, on hydroxylated anatase TiO₂(001), with 4.7 terminal OH per nm², changing the group X", "Core levels after adsorption of SiMe3(NC4H8) on hydroxylated crystalline oxides, changing the oxide"], "slab": "The slab was cut from the bulk crystal, with 4 trilayers, of which the lowest 2 are held. Split water has opened every third row of its Ti–O–Ti bridges, at places that were sought with the learned potential PET-MAD and ranked in r²SCAN+rVV10. Its back has the same ending, which is held too. Here its cell has 29 H, 78 O, 36 Ti, Si, 7 C and N in all, on 1.28 nm², which makes 0.78 of the added species per nm². The spacing of the opened rows is this cell's, and the slab leaves out the real clean face's reconstruction. One OH in six gives no hydrogen bond.", "definition": "A binding energy is the energy that takes one electron out of that atom's core shell, with the other electrons relaxed and the nuclei held, as in the main line of an X-ray photoelectron spectrum (XPS). It counts from the clean face's vacuum level, with the substrate's own lines held where they are on the clean face, as spectra are aligned in practice. A measured spectrum counts from the sample's Fermi level, and so lies several eV lower, so it's the distances between the lines here, the substrate's included, that compare with one. A shift is this line less the other, so that a positive one is a higher binding energy. Its initial-state part is the change in the depth of the shell's Kohn–Sham level without a hole, and its final-state part is the rest, which is negative where the hole is better screened. Satellites, multiplets and vibrations are left out.", "method": "Plane-wave PAW DFT in VASP 6.6.1, in r²SCAN, HSE06 and PBEsol, all on that one structure, with a cutoff of 450 eV, real-space projectors, Gaussian smearing of 0.05 eV, a shifted 2×2 mesh, and the Coulomb kernel cut off across the vacuum. The PAW files are H, O, Ti_sv, Si_GW, C and N_GW. Each energy is the difference of two self-consistent total energies, with and without the hole (ΔSCF). The hole is spherical and has no spin, and the rest of the core is frozen. The runs have no spin. The electron leaves the slab. Our own classical correction turns the thin slab, with a hole in every cell, into a thick solid with one hole. It treats the hole as a charge in a layered dielectric (after Komsa and Pasquarello, Phys. Rev. Lett. 110, 095505, 2013), whose permittivity is the slab's own answer to a field in r²SCAN. With a hole the bands' fillings are held, with few or no empty bands, so VASP's warnings of too few bands and of their order are expected. The energy is minimised until a step gains under 3 meV, or for at most 16 steps (twice, if those still gain over 30), in PBEsol from the ground state's orbitals, and then in each other functional from the last one's. That aims at the state which grows out of the ground state, though where the hole pulls an empty level down, electrons can drift into it. HSE06 took one point of that mesh, plus r²SCAN's change from there to the whole mesh. Charges are Bader's, from critic2, and count the hole's own. They're only a rough guide to a shift, since a hole makes its atom's basin swell, and the border between two atoms of one element moves easily. So a species' gain of Bader electrons overstates what the hole draws from the slab, most of all where its atom is bonded to the surface. A bond here is a distance within about 0.4 Å of the sum of two covalent radii.", "scale": "The calculation gives only differences, so each functional is made to match one measured line of each element, which no shift depends on: Si 2p3/2 at 107.1 eV in SiH4 gas (our estimate from the 107.3 eV that Ozaki et al., 2016 give for Si 2p, which we take for the doublet's centre); N 1s at 405.52 eV in NH3 gas (as given by Jana and Herbert, 2023); C 1s at 290.84 eV in CH4 gas (as given by Wang and Chong, 2025); Ti 2p3/2 at 453.8 eV from the Fermi level in titanium (as given by the X-Ray Data Booklet), with HSE06 made to match r²SCAN on TiCl4 gas instead; O 1s at 539.9 eV in H2O gas (as given by Ozaki et al., 2016). ", "known_errors": "Our lab check was on OH, water and small molecules on oxides, half of them on TiO₂. r²SCAN missed 14 measured shifts between two lines of one element in one sample by 0.30 eV on average, or 11% of their mean size (HSE06 by 0.31 eV and PBEsol by 0.29 eV), and by 1.1 at most, and had the right sign in 14 of the 14 of 0.2 eV or more. It missed 4 distances between lines of unlike elements by 0.34 eV on average, or 0.16% (HSE06 by 0.26 eV and PBEsol by 0.53 eV), and by 0.5 at most. That met our own marks. It had no case like this one, with such a species on this sort of substrate, so these values' errors may be larger. A transition metal's own line in a compound is less sure: r²SCAN missed 6 measured shifts of Ti, Cr, Fe and Co between gases by 0.45 eV on average, or 18% (HSE06 by 0.30 eV). The scale of Ti is set in a metallic crystal, and carries over to other materials less well. On such scales r²SCAN's binding energies of gases were off from measurements by -0.1 to +0.1 eV for Sn, -1.2 to -0.3 eV for Ti, -1.1 to -0.3 eV for Cr, +0.3 to +0.4 eV for Fe and +0.2 to +0.9 eV for Co (at most 0.3%), and no other element was tested. A distance between such a line and another element's has that error too, and shifts between like compounds should be surer. On the molecules by which we chose the PAW files, r²SCAN's shifts differed on average from those of all-electron PySCF, whose whole core relaxes, by 0.18 eV for Si (7%; 6 molecules; 0.11 eV in the final-state part alone), 0.04 eV for N (1%; 8 molecules; 0.02 eV in the final-state part alone), 0.05 eV for C (1%; 10 molecules; 0.03 eV in the final-state part alone), 0.09 eV for Ti (3%; 3 molecules; 0.10 eV in the final-state part alone) and 0.03 eV for O (2%; 8 molecules; 0.05 eV in the final-state part alone). In tests on a few insulators and semiconductors, a line moved by 0.03 eV on average and 0.16 at most with the holes twice as far apart, at the same coverage (21 holes, in PBEsol); by 0.03 eV on average and 0.10 at most with a thicker slab (9 holes, in PBEsol); by 0.01 eV on average and 0.08 at most with a finer k-mesh (15 holes, in PBEsol); by 0.03 eV on average and 0.13 at most with a cutoff of 600 eV and exact projectors (9 holes, in r²SCAN). Between our thin slabs of one compound, the distance of the substrate's own lines from each other varies by up to about 0.4 eV (0.7 in SrTiO₃). No shift of a surface species from a free molecule was checked against measurements, and such a one also has the error of the face's vacuum level. The lines are for this coverage, and include the field of the species in the other cells. In three PBEsol tests outside metals, a quarter of the coverage moved a line by 0.14 to 0.37 eV, or 14 to 27% of the species' change to the vacuum level. A line also depends on its structure: bonds 0.02 Å shorter moved one molecule's Hf 4f by 0.22 eV.", "substrate": {"about": "Its own lines are of a hole on one atom near the clean slab's middle, which is only 5 Å under its outermost atoms, moved by their initial-state shifts to the mean of that element's atoms there.", "binding_energy_eV": {"Ti 2p3/2": {"r²SCAN": 463.5, "HSE06": 463.84, "PBEsol": 463.03}, "O 1s": {"r²SCAN": 535.65, "HSE06": 535.76, "PBEsol": 535.69}}, "standard_deviation_of_those_atoms'_levels_in_r²SCAN_eV": {"Ti": 0.06, "O": 0.12}, "electronic_permittivity_in_the_slab's_middle_in_r²SCAN": 5.7, "change_of_the_vacuum_level_from_the_clean_face's_in_r²SCAN_eV": -0.71}, "lines": [{"line": "Si 2p3/2", "atom": "Si1", "which_is": "Si in SiMe3(NC4H8), bonded to N and 3 C", "atoms_like_it_with_itself": 1, "bond_lengths_ang": {"N": [1.81], "C": [1.85, 1.86, 1.87]}, "height_over_the_clean_face's_outermost_heavy_atom_ang": 1.9, "binding_energy_eV": {"r²SCAN": 105.89, "HSE06": 105.95, "PBEsol": 105.83}, "shifts": [{"from": "free SiMe3(NC4H8)'s Si bonded to N and 3 C", "eV": {"r²SCAN": 0.19, "HSE06": 0.22, "PBEsol": 0.13}, "initial-state_part_in_r²SCAN_eV": 1.3, "final-state_part_in_r²SCAN_eV": -1.11}], "in_r²SCAN": {"bader_charge_without_and_with_the_hole_e": [2.84, 2.07], "species'_gain_of_bader_electrons_with_the_hole": 0.12, "correction_for_the_hole's_images_already_included_eV": 2.93}}, {"line": "N 1s", "atom": "N2", "which_is": "N in SiMe3(NC4H8), bonded to 2 C and Si, and to Ti of the surface", "atoms_like_it_with_itself": 1, "bond_lengths_ang": {"C": [1.51, 1.51], "Si": [1.81], "surface Ti": [2.42]}, "height_over_the_clean_face's_outermost_heavy_atom_ang": 0.9, "binding_energy_eV": {"r²SCAN": 403.88, "HSE06": 404.0, "PBEsol": 403.99}, "shifts": [{"from": "free SiMe3(NC4H8)'s N bonded to 2 C and Si", "eV": {"r²SCAN": 0.54, "HSE06": 0.64, "PBEsol": 0.48}, "initial-state_part_in_r²SCAN_eV": 2.19, "final-state_part_in_r²SCAN_eV": -1.65}], "in_r²SCAN": {"bader_charge_without_and_with_the_hole_e": [-1.42, -1.29], "species'_gain_of_bader_electrons_with_the_hole": 0.19, "correction_for_the_hole's_images_already_included_eV": 2.8}}, {"line": "C 1s", "atom": "C3", "which_is": "C in SiMe3(NC4H8), bonded to 2 H, N and C", "atoms_like_it_with_itself": 2, "bond_lengths_ang": {"H": [1.09, 1.09], "N": [1.51], "C": [1.52]}, "height_over_the_clean_face's_outermost_heavy_atom_ang": 1.1, "binding_energy_eV": {"r²SCAN": 290.48, "HSE06": 290.55, "PBEsol": 290.44}, "shifts": [{"from": "free SiMe3(NC4H8)'s C bonded to 2 H, N and C", "eV": {"r²SCAN": -0.54, "HSE06": -0.49, "PBEsol": -0.6}, "initial-state_part_in_r²SCAN_eV": 0.81, "final-state_part_in_r²SCAN_eV": -1.35}], "in_r²SCAN": {"bader_charge_without_and_with_the_hole_e": [0.36, -0.79], "species'_gain_of_bader_electrons_with_the_hole": 0.13, "range_of_the_like_atoms'_initial-state_shifts_from_this_one_eV": [0.0, 0.1], "correction_for_the_hole's_images_already_included_eV": 2.8}}, {"line": "C 1s", "atom": "C4", "which_is": "C in SiMe3(NC4H8), bonded to 3 H and Si", "atoms_like_it_with_itself": 3, "bond_lengths_ang": {"H": [1.09, 1.09, 1.09], "Si": [1.86]}, "height_over_the_clean_face's_outermost_heavy_atom_ang": 1.6, "binding_energy_eV": {"r²SCAN": 289.37, "HSE06": 289.42, "PBEsol": 289.37}, "shifts": [{"from": "free SiMe3(NC4H8)'s C bonded to 3 H and Si", "eV": {"r²SCAN": -0.2, "HSE06": -0.17, "PBEsol": -0.26}, "initial-state_part_in_r²SCAN_eV": 0.95, "final-state_part_in_r²SCAN_eV": -1.15}], "in_r²SCAN": {"bader_charge_without_and_with_the_hole_e": [-0.69, -1.4], "species'_gain_of_bader_electrons_with_the_hole": 0.09, "range_of_the_like_atoms'_initial-state_shifts_from_this_one_eV": [-0.22, 0.12], "correction_for_the_hole's_images_already_included_eV": 2.9}}, {"line": "C 1s", "atom": "C5", "which_is": "C in SiMe3(NC4H8), bonded to 2 H and 2 C", "atoms_like_it_with_itself": 2, "bond_lengths_ang": {"H": [1.09, 1.09], "C": [1.52, 1.53]}, "height_over_the_clean_face's_outermost_heavy_atom_ang": 2.2, "binding_energy_eV": {"r²SCAN": 290.05, "HSE06": 290.11, "PBEsol": 290.06}, "shifts": [{"from": "free SiMe3(NC4H8)'s C bonded to 2 H and 2 C", "eV": {"r²SCAN": -0.35, "HSE06": -0.32, "PBEsol": -0.42}, "initial-state_part_in_r²SCAN_eV": 0.74, "final-state_part_in_r²SCAN_eV": -1.09}], "in_r²SCAN": {"bader_charge_without_and_with_the_hole_e": [0.07, -1.06], "species'_gain_of_bader_electrons_with_the_hole": 0.11, "range_of_the_like_atoms'_initial-state_shifts_from_this_one_eV": [0.0, 0.09], "correction_for_the_hole's_images_already_included_eV": 2.93}}, {"line": "Ti 2p3/2", "atom": "Ti6", "which_is": "surface Ti bonded to 5 O, and to N of the species", "atoms_like_it_with_itself": 1, "bond_lengths_ang": {"O": [1.82, 1.87, 1.9, 1.99, 2.04], "species N": [2.42]}, "height_over_the_clean_face's_outermost_heavy_atom_ang": -1.5, "binding_energy_eV": {"r²SCAN": 463.31, "HSE06": 463.59, "PBEsol": 462.87}, "shifts": [{"from": "the substrate's own line", "eV": {"r²SCAN": -0.19, "HSE06": -0.25, "PBEsol": -0.16}, "initial-state_part_in_r²SCAN_eV": -0.19, "final-state_part_in_r²SCAN_eV": 0.0}], "in_r²SCAN": {"bader_charge_without_and_with_the_hole_e": [2.31, 2.09], "correction_for_the_hole's_images_already_included_eV": 2.52}}], "agreement_of_the_functionals": {"shifts_whose_sign_they_agree_on": 6, "shifts_whose_sign_they_disagree_on": 0, "their_mean_span": "0.11 eV, or 32% of the shifts' mean size"}, "clean_face's_top_atoms'_binding_energies_in_r²SCAN_eV": ["Ti bonded to 5 O, 1.7 Å deep: 463.21"], "structure": {"about": "In Å, with z along the outward normal. The atoms with lines are numbered, and the rest of the species and the slab's nearest atoms follow.", "cell_ang": [[11.325, 0.0, 0.0], [0.0, 11.325, 0.0], [0.0, 0.0, 26.0]], "atoms": ["Si1 0.00 0.00 0.00", "N2 1.45 -0.05 -1.09", "C3 2.25 -1.30 -0.84", "C4 -0.91 1.60 -0.29", "C5 3.28 -0.96 0.22", "Ti6 0.86 -0.02 -3.44", "H -1.21 1.73 -1.33", "H -1.82 1.60 0.32", "H -0.31 2.46 0.01", "C -1.07 -1.48 -0.31", "H -1.44 -1.54 -1.33", "H -0.56 -2.42 -0.09", "H -1.95 -1.43 0.35", "C 0.53 -0.02 1.80", "H -0.35 0.22 2.40", "H 0.87 -1.01 2.11", "H 1.30 0.71 2.04", "C 3.61 0.50 -0.06", "C 2.37 1.09 -0.74", "H 3.87 1.05 0.85", "H 4.47 0.59 -0.72", "H 4.16 -1.61 0.13", "H 2.88 -1.09 1.22", "H 2.75 -1.58 -1.77", "H 1.59 -2.13 -0.57", "H 1.85 1.81 -0.10", "H 2.65 1.63 -1.64", "O 0.61 -1.77 -3.01", "O 0.71 1.80 -3.05", "O 2.69 -0.03 -3.91", "O -1.05 0.04 -3.96", "O 0.84 -0.01 -5.47", "O -2.99 -1.67 -2.96", "O 4.70 -1.65 -2.92", "O 4.59 1.69 -2.92", "H -0.18 4.30 -1.43", "O -2.95 1.67 -2.92", "O 1.15 -4.41 -2.04", "O 2.71 -3.40 -4.00", "O 0.65 4.42 -1.91", "H 3.23 -4.45 -1.89", "Ti 4.62 0.02 -3.67", "Ti 2.66 0.01 -5.93", "O 2.68 3.73 -3.89", "Ti 4.59 -3.34 -3.52", "Ti -1.00 0.00 -5.93", "Ti -2.93 0.00 -3.69", "O 4.19 -4.41 -2.07", "Ti 0.80 3.46 -3.52", "Ti -2.97 -3.40 -3.44", "Ti 4.60 3.40 -3.48"]}, "run_times": ["the ground state of a slab in VASP, in PBEsol and then r²SCAN, with its answer to a field (152 atoms): 2,065 s on 16 vCPUs (Intel Xeon).", "the ground state of a slab in VASP, in PBEsol and then r²SCAN and then HSE06 (152 atoms): 6,059 s on 16 vCPUs (AMD EPYC).", "a core hole of a slab in VASP, in PBEsol and then r²SCAN, 6 runs (152 atoms): 863 to 1,214 s each on 16 vCPUs (AMD EPYC, Intel Xeon).", "a core hole of a slab in VASP, in PBEsol and then r²SCAN and then HSE06, 6 runs (152 atoms): 2,710 to 4,204 s each on 16 vCPUs (AMD EPYC, Intel Xeon)."]}